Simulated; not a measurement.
{"formula": "La6Bi3As2Te", "space_group": "C2/m", "property": "orbital make-up of the electronic states", "method": {"name": "r²SCAN+rVV10, with Löwdin's projections of the states", "program": "our DFT code", "known_error": "In our tests on 61 crystals, our DFT code and VASP agreed within 0.05 eV on a centre and 1 point on a share nine times in ten, but another choice of orbitals often changes a share by 10 to 60% of itself, and typically moves a centre by 0.1 eV, or by 0.3 for an early metal's d and 0.7 for a metal's p."}, "notes": ["Our DFT code projects the states on free atoms' orbitals, made orthogonal by Löwdin's method, and our own script averages over energy, so counts and shares are approximate.", "A shell's centre is the mean energy of the middle 80% of its filled states, over all its element's atoms, and its marks are the means around their 10% and 90% points. Its count includes its share of the bonds, so a formally empty shell has one too.", "Energies are from the Fermi level, and states are counted down to −12 eV, or −17 for La 5d, Bi 6s, Bi 6p, As 4s, As 4p, Te 5s and Te 5p. A shell may have gaps between its marks, so its centre is a mean and needn't be a level. Weight in a distant band can pull a mark far out, and the centre too.", "Densities of states are of both spins, and are converged to about 5%, except beside narrow peaks and in dips. Those at the Fermi level are averaged over about 0.1 eV, so beside a steep edge they take in its tail.", "The rest of the states lies in shells that aren't named, such as most elements' outer s, or in no orbital, as between the atoms. Most metals' empty p shells aren't projected on, so their neighbours' counts and shares take in part of that weight.", "The d shell of La is wide enough to take in part of the neighbours' states, so its weight in the filled states and at the Fermi level can be too high.", "The f shell of La is empty in the free atom, so its count is mixed in from other states, and its weight in the filled states and at the Fermi level depends much on the projection.", "These states are calculated without spin–orbit coupling, which would split Bi 6p and Te 5p."], "structure": {"cell": {"a": 19.846, "b": 4.547, "c": 9.143, "beta": 103.24}, "sites": [["La", "4i", 0.1697, 0, 0.5995], ["La", "4i", 0.1714, 0, 0.073], ["La", "4i", 0.4929, 0, 0.2434], ["Bi", "2a", 0, 0, 0], ["Bi", "4i", 0.3369, 0, 0.6669], ["As", "4i", 0.3325, 0, 0.1662], ["Te", "2c", 0, 0, 0.5]], "relaxed_in": "r²SCAN+rVV10", "starting_structure": "a calculated one from the Alexandria database"}, "values": {"filled_shells": {"La 5d": {"electrons_per_atom": 2.0, "centre_eV": null, "lower_mark_eV": null, "upper_mark_eV": -1.0}, "La 4f": {"electrons_per_atom": 0.2, "centre_eV": -1.78, "lower_mark_eV": -4.5, "upper_mark_eV": -0.7}, "Bi 6s": {"electrons_per_atom": 1.6, "centre_eV": -10.54, "lower_mark_eV": -10.8, "upper_mark_eV": -10.2}, "Bi 6p": {"electrons_per_atom": 3.7, "centre_eV": -1.98, "lower_mark_eV": -3.1, "upper_mark_eV": -1.2}, "As 4s": {"electrons_per_atom": 1.5, "centre_eV": -10.35, "lower_mark_eV": -10.6, "upper_mark_eV": -10.2}, "As 4p": {"electrons_per_atom": 3.8, "centre_eV": -2.43, "lower_mark_eV": -3.2, "upper_mark_eV": -1.6}, "Te 5s": {"electrons_per_atom": 1.6, "centre_eV": -11.98, "lower_mark_eV": -12.1, "upper_mark_eV": -11.7}, "Te 5p": {"electrons_per_atom": 4.4, "centre_eV": -3.76, "lower_mark_eV": -4.3, "upper_mark_eV": -2.5}}, "states_at_the_fermi_level_per_eV_per_atom": 0.24, "mean_states_per_eV_per_atom_in_ranges_from_the_fermi_level": {"−1.5 to 0 eV": 0.33, "−0.3 to 0 eV": 0.19, "0 to 0.3 eV": 0.35, "0 to 1.5 eV": 0.75}, "shares_at_the_fermi_level_percent": {"La 5d": 74, "La 4f": 10, "Bi 6p": 7, "As 4p": 3, "Te 5p": 1, "the rest": 4}, "states_at_the_fermi_level_per_eV_per_atom_of_its_element": {"La 5d": 0.36, "La 4f": 0.047, "Bi 6s": 0.001, "Bi 6p": 0.072, "As 4s": 0.001, "As 4p": 0.047, "Te 5s": 0.002, "Te 5p": 0.041}}, "ground_state": {"method": "r²SCAN+rVV10", "program": "our DFT code", "energy_above_hull_meV_per_atom": 26, "magnetic_order": "none"}, "notes_on_the_results": {"notes": ["Part of La 5d lies far down, among the s bands, which pull its lower mark down to −7.9 eV, and can pull its centre too, which comes out at −2.57 eV, so neither is given as a value.", "Within 1.5 eV of the Fermi level the density of states, per eV and atom and averaged over about 0.1 eV, is highest (1.81) at the upper end of that range. Within 1.5 eV of the Fermi level it is lowest (0.055) at −0.60 eV."]}, "run_times": {"this_property": ["Our DFT code, r²SCAN+rVV10 single point with density of states (12 atoms, 256 k-points, 1,800-point k-mesh for the density of states): 2.4 min on 16 vCPUs (AMD EPYC)."]}}